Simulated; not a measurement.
{"formula": "Mn2O3", "space_group": "Pbca", "property": "relaxed structure and ground state", "method": {"name": "r²SCANh", "program": "dft", "in_general": "The crystal is relaxed with density functional theory in a plane-wave PAW code, using r²SCANh, a hybrid of r²SCAN with a tenth of exact exchange, with spin. DFT starts from a learned potential's guess (PET-MAD or PET-OMat) where that lies near the starting structure, and from the starting structure too where the guess goes far. A few collinear magnetic orders are tried wherever a moment survives, and the relaxation keeps the starting symmetry unless such an order lowers it. All this is at 0 K, for perfectly ordered crystals, without zero-point energy, spin–orbit coupling, a Hubbard U or long-range dispersion forces. Here r²SCAN relaxes each crystal first and searches its magnetic orders. r²SCANh then relaxes it again on a coarser k-mesh, and its energy is corrected to the usual mesh by the change that r²SCAN shows between the two. That leaves an error of about 2 meV per atom in an insulator, and up to 20 in a metal. Where both functionals give a crystal no moments and a gap of over 0.15 eV, and r²SCAN shows that the coarser mesh displaces its structure, that is corrected in the same way."}, "values": {"volume_Å3_per_atom": 10.37, "density_g_per_cm3": 5.06, "formation_energy_eV_per_atom": -2.084, "band_gap_eV": 1.58, "least_direct_gap_eV": 1.59, "magnetic_order": "antiferromagnetic", "net_spin_moment_μB_per_formula_unit": 0.0, "largest_atomic_spin_moment_μB": 3.36}, "structure": {"cell": {"a": 9.387, "b": 9.444, "c": 9.358}, "sites": [["Mn", "4a", 0, 0, 0], ["Mn", "4b", 0, 0, 0.5], ["Mn", "8c", 0.0135, 0.2449, 0.2173], ["Mn", "8c", 0.2137, 0.002, 0.7553], ["Mn", "8c", 0.2419, 0.715, 0.0079], ["O", "8c", 0.0742, 0.6222, 0.1503], ["O", "8c", 0.0842, 0.126, 0.8603], ["O", "8c", 0.1194, 0.6481, 0.4207], ["O", "8c", 0.1412, 0.151, 0.5947], ["O", "8c", 0.1445, 0.5809, 0.8807], ["O", "8c", 0.1561, 0.0881, 0.1396]], "relaxed_in": "r²SCANh", "starting_structure": "a measured one from the Crystallography Open Database", "before_relaxation": {"space_group": "Pbca", "cell": {"a": 9.405, "b": 9.423, "c": 9.416}, "sites": [["Mn", "4a", 0, 0, 0], ["Mn", "4b", 0, 0, 0.5], ["Mn", "8c", 0.0059, 0.2475, 0.2152], ["Mn", "8c", 0.2147, 0.0013, 0.753], ["Mn", "8c", 0.2456, 0.7149, 0.0046], ["O", "8c", 0.0805, 0.6276, 0.1492], ["O", "8c", 0.0851, 0.1299, 0.8557], ["O", "8c", 0.1241, 0.6469, 0.4196], ["O", "8c", 0.1343, 0.1471, 0.5869], ["O", "8c", 0.1443, 0.5824, 0.8745], ["O", "8c", 0.1503, 0.0847, 0.133]]}}, "measured": ["Measured at an unlisted temperature: a = 9.405 Å, b = 9.423 Å and c = 9.416 Å (Geller, Acta Crystallographica B, 1971; COD 9007520). The relaxed volume is 0.6% smaller. In the measured cell, the relaxed fractional coordinates put every atom within 0.11 Å of its measured place."], "notes_on_the_results": {"notes": ["Relaxed Mn₂O₃: space group Pbca, 80 atoms in the primitive cell, 10.37 Å³ per atom, 5.06 g/cm³", "Neighbours: Mn1 and Mn2 have 6 O at 1.92 to 2.14 Å [MnO₆ octahedron, uneven bonds, angles 83 to 97°]. Mn3 has 6 O (5 at 1.89 to 2.12 and 1 at 2.40 Å). Mn4 has 6 O at 1.84 to 2.28 Å. Mn5 has 6 O (4 at 1.86 to 1.97 and 2 at 2.24 to 2.30 Å). O1, O4 and O6 have 4 Mn at 1.84 to 2.24 Å. O2, O3 and O5 have 4 Mn (3 at 1.91 to 2.02 and 1 at 2.28 to 2.40 Å). The shortest Mn–Mn distance is 3.03 Å.", "Formation energy: −2.084 eV per atom, from antiferromagnetic δ-Mn (space group Im-3m, not its usual form) and O₂ molecules.", "Magnetism: antiferromagnetic, with no net moment. Spins are opposed in all of the Mn3–Mn5 pairs at 3.03 Å and in none of the Mn1–Mn4 pairs at 3.04 Å. The moments within atomic spheres, whose radii are about 0.4 of each atom's shortest bond and so grow with it, are Mn2 ±3.31, Mn1 ±3.36, Mn5 ±3.24, Mn3 ±3.30, Mn4 ±3.21, O3 ±0.05, O4 ±0.08, O6 ±0.09, O2 ±0.05, O1 ±0.04 μB. r²SCAN searched the magnetic orders from 52 collinear starts, and its best with opposed spins was then relaxed in r²SCANh, as were parallel spins. In r²SCANh it lies 11.5 meV per Mn below them. The hybrid's coarser k-mesh shifts r²SCAN's own difference between the two by 3 meV per Mn, and may shift the hybrid's by much of that. So that difference isn't given as the energy between orders. In r²SCAN itself, the best order with opposed spins lies 8.8 meV per Mn below parallel spins. The parallel state has little or no gap there.", "r²SCAN had relaxed the crystal to 10.40 Å³ per atom.", "Band gap (r²SCANh): 1.58 eV, indirect, from the zone-boundary point k = (0.5, 0, 0) to Γ. The least direct gap is 1.59 eV, at Γ. On this structure r²SCAN's gap is 0.59 eV, and direct. Here k is in the reciprocal axes of the conventional cell."]}, "run_times": {"this_calculation": ["The learned potential PET-OMat, first guess at the structure, which DFT may not use (80 atoms): 12 s on 4 vCPUs (Intel Xeon).", "r²SCAN single point, 66 runs (80 atoms, spin-polarised): from 23 s (3×3×3 k-mesh, light settings) to 3.5 min (54 k-points) on 16 vCPUs, summing to 63 min.", "r²SCAN single point, 2 runs (80 atoms, 2 k-points, spin-polarised): 44 to 46 s each on 4 vCPUs (AMD EPYC).", "r²SCAN relaxation, 15 runs (80 atoms, spin-polarised): from 1.9 min (3×3×3 k-mesh, 8 steps) to 10 min (54 k-points, 2 steps) on 16 vCPUs, summing to 60 min.", "r²SCANh single point, 3 runs (80 atoms, spin-polarised): from 33 s to 44 s (both of those: 2 k-points) on 32 vCPUs (AMD EPYC), summing to 1.9 min.", "PBEsol+U single point, 4 runs (80 atoms, 4 k-points, spin-polarised): 54 to 69 s each on 4 vCPUs (AMD EPYC), summing to 4.2 min.", "PBEsol+U search for the lowest filling of the orbitals, 2 runs (80 atoms, 4 k-points, spin-polarised, light settings): 2.4 to 4.1 min each on 4 vCPUs (AMD EPYC).", "r²SCANh single point, 2 runs (80 atoms, 2 k-points, spin-polarised): 4.5 to 9.2 min each on 32 vCPUs.", "r²SCANh relaxation, 2 runs (80 atoms, 2 k-points, spin-polarised): 1.8 min (7 steps) and 2.0 min (8 steps) on 32 vCPUs (AMD EPYC).", "r²SCAN single point with band energies, 2 runs (80 atoms, 54 k-points, spin-polarised): 85 s (bands at 10 k-points) and 13 min (bands at 47 k-points) on 16 vCPUs.", "r²SCANh single point with band energies (80 atoms, 4 k-points, bands at 1 k-point, spin-polarised): 52 s on 32 vCPUs (AMD EPYC).", "Together these used 48 vCPU-hours."]}}